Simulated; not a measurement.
{"formula": "LaMgAg2", "space_group": "P6_3/mmc", "property": "electric field gradients and quadrupole couplings", "method": {"name": "r²SCAN", "program": "dft", "known_error": "In our tests on 74 crystals, 83 quadrupole couplings of various elements lay typically 10% from the measured ones, and within 25% four times in five, though small ones can be far off."}, "notes": ["The gradients are for atoms at rest. Vzz is the tensor's principal value of largest size. A coupling is the size of eQVzz/h, for the isotope's tabulated quadrupole moment Q (Stone, IAEA, INDC(NDS)-0833, 2021)."], "caution": "Some of these results are doubtful; see the notes after them.", "values": {"sites": {"La": {"Vzz_1e21_V_per_m2": -3.45, "asymmetry": 0.0, "Vzz_axis": "along c (towards a neighbouring Ag)", "isotope": "139La", "quadrupole_coupling_size_MHz": 17.2, "highest_NQR_line_MHz": 3.68}, "Mg": {"Vzz_1e21_V_per_m2": 1.94, "asymmetry": 0.0, "isotope": "25Mg", "quadrupole_coupling_size_MHz": 9.32, "highest_NQR_line_MHz": 2.8}, "Ag": {"Vzz_1e21_V_per_m2": 4.29, "asymmetry": 0.0}}}, "structure": {"cell": {"a": 4.857, "c": 9.437}, "sites": [["La", "2c", "1/3", "2/3", 0.25], ["Mg", "2a", 0, 0, 0], ["Ag", "4f", "1/3", "2/3", 0.5802]], "relaxed_in": "r²SCAN", "starting_structure": "a calculated one from the Open Quantum Materials Database"}, "ground_state": {"method": "r²SCAN", "program": "dft", "energy_above_hull_meV_per_atom": 0, "magnetic_order": "none"}, "notes_on_the_results": {"notes": ["At Mg and Ag, a coarser mesh of k-points may change the gradient by up to a quarter, or by 0.04 × 10²¹ V/m² where it is small.", "The remaining notes are on the crystal's structure and ground state.", "Learned potentials relaxed some other structures of this formula and put them higher, and DFT didn't calculate them, so one may still be lower.", "No moments are counted, by the atomic spheres and the net moment, but the run that gives the ground state's energy is spin-polarised, which the real crystal may not be. Its spin density's absolute value adds up to 0.08 μB per atom. Other results here may be for a state without spin."]}, "run_times": {"this_property": ["r²SCAN single point with electric field gradients (8 atoms, 2,601 k-points): 13 s on 16 vCPUs (AMD EPYC).", "r²SCAN single point with electric field gradients (8 atoms, 1,183 k-points): 23 s on 4 vCPUs (AMD EPYC).", "Together these used 5.0 vCPU-minutes."]}}